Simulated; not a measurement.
{"formula": "Ba2ThHfO6", "space_group": "I4/m", "property": "electric field gradients and quadrupole couplings", "method": {"name": "r²SCAN", "program": "dft", "known_error": "In our tests on 74 crystals, 83 quadrupole couplings of various elements lay typically 10% from the measured ones, and within 25% four times in five, though small ones can be far off."}, "notes": ["The gradients are for atoms at rest. Vzz is the tensor's principal value of largest size. A coupling is the size of eQVzz/h, for the isotope's tabulated quadrupole moment Q (Stone, IAEA, INDC(NDS)-0833, 2021). A site's number counts its element's sites in the structure's order.", "Spin–orbit coupling is left out, which can move the gradients at and beside Th and Hf. In our tests it moved some heavy elements' by next to nothing, and Bi's in Bi₂Se₃ by over half.", "We haven't compared a gradient at Th with measurement, so the known error doesn't cover it.", "The remaining notes are on the crystal's structure and ground state.", "The gap in r²SCAN is typically 20 to 30% too narrow, by our tests.", "With spin–orbit coupling a gap in r²SCAN is usually too narrow, so it needn't be nearer the real one than the gap without."], "values": {"sites": {"Ba": {"Vzz_1e21_V_per_m2": -9.91, "asymmetry": 0.0, "isotope": "137Ba", "quadrupole_coupling_size_MHz": 56.5, "highest_NQR_line_MHz": 28.3}, "Th": {"Vzz_1e21_V_per_m2": -0.66, "asymmetry": 0.0, "isotope": "229Th", "quadrupole_coupling_size_MHz": 49.4, "highest_NQR_line_MHz": 14.8}, "Hf": {"Vzz_1e21_V_per_m2": -0.088, "asymmetry": 0.0, "isotope": "177Hf", "quadrupole_coupling_size_MHz": 7.15, "highest_NQR_line_MHz": 1.53}, "O1": {"Vzz_1e21_V_per_m2": -2.31, "asymmetry": 0.0, "Vzz_axis": "along c (along its bonds to Hf and Th)", "isotope": "17O", "quadrupole_coupling_size_MHz": 1.43, "highest_NQR_line_MHz": 0.429}, "O2": {"Vzz_1e21_V_per_m2": -1.63, "asymmetry": 0.45, "Vzz_axis": "at right angles to c (towards a neighbouring Th)", "isotope": "17O", "quadrupole_coupling_size_MHz": 1.01, "highest_NQR_line_MHz": 0.293}}}, "structure": {"cell": {"a": 6.11, "c": 8.79}, "sites": [["Ba", "4d", 0, 0.5, 0.25], ["Th", "2a", 0, 0, 0], ["Hf", "2b", 0, 0, 0.5], ["O", "4e", 0, 0, 0.2614], ["O", "8h", 0.2124, 0.3123, 0]], "relaxed_in": "r²SCAN", "starting_structure": "a calculated one from the Alexandria database"}, "ground_state": {"method": "r²SCAN", "program": "dft", "energy_above_hull_meV_per_atom": 39, "magnetic_order": "none"}, "notes_on_the_results": {"notes": ["By Löwdin's projections, O1's p orbital along the axis of Vzz holds 1.65 electrons, and the two across it 1.66 each on average; O2's p orbital along the axis of Vzz holds 1.65 electrons, and the two across it 1.66 each on average. These counts move charge from anions to cations, so they compare only between sites with like neighbours, and to about 0.03 electron. In our tests an imbalance of under 0.2 electron followed the gradient poorly."]}, "run_times": {"this_property": ["r²SCAN single point with electric field gradients (10 atoms, 6×6×6 k-mesh): 14 s on 4 vCPUs (Intel Xeon).", "r²SCAN single point (10 atoms, 6×6×6 k-mesh): 17 s on 4 vCPUs (Intel Xeon).", "Together these used 2.1 vCPU-minutes."]}}